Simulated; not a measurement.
{"formula": "Na2CaLaF8", "space_group": "Pmmm", "property": "relaxed structure and formation energy", "method": {"name": "r²SCAN", "program": "dft", "known_error": "On oxides and halides in our tests, it missed measured formation enthalpies by 0.07 eV per atom and volumes by 1% on average. Its competing phases and elements may have used any of our builds. Put on one zero, their energies agreed within 0.13 meV per atom in nine of ten, but about one magnetic run in fifty ended in another state."}, "notes": ["A learned potential took the relaxation's first steps, and DFT finished it. No distortion of lower symmetry was looked for, except any that an order of spins or orbitals brings, so the crystal may be unstable against one.", "The hull is built from a list of measured and predicted phases of these elements, in the same method. Most of those were relaxed by a learned potential and then loosely by DFT, which in a few left the potential's cell as it was.", "The states at the Fermi level are averaged over about 0.1 eV.", "A label such as F1 counts that element's sites, in the structure's order.", "The formation energy is relative to bcc Na, fcc Ca, double hcp La and F₂ molecules.", "Our list of phases has no other structure of this formula, so none was compared.", "r²SCAN can give a metal moments that are too large, or that the real one lacks, and can choose the wrong order."], "caution": "Some of these results are doubtful; see the notes after them.", "structure": {"cell": {"a": 4.037, "b": 5.264, "c": 7.973}, "sites": [["Na", "2q", 0, 0, 0.2453], ["Ca", "1f", 0.5, 0.5, 0], ["La", "1h", 0.5, 0.5, 0.5], ["F", "2m", 0, 0.2687, 0], ["F", "2n", 0, 0.2501, 0.5], ["F", "4v", 0.5, 0.2533, 0.2444]], "relaxed_in": "r²SCAN", "before_relaxation": {"source": "a calculated one from the Alexandria database", "space_group": "Pmmm", "cell": {"a": 4.069, "b": 5.379, "c": 8.07}, "sites": [["Na", "2q", 0, 0, 0.2444], ["Ca", "1f", 0.5, 0.5, 0], ["La", "1h", 0.5, 0.5, 0.5], ["F", "2m", 0, 0.2689, 0], ["F", "2n", 0, 0.2539, 0.5], ["F", "4v", 0.5, 0.2571, 0.2469]]}}, "values": {"formation_energy_eV_per_atom": -3.482, "energy_above_hull_meV_per_atom": 69, "cohesive_energy_eV_per_atom": 4.75, "band_gap_eV": 0.0, "states_at_fermi_level_per_eV_per_atom": 0.33, "unenhanced_sommerfeld_coefficient_mJ_per_K2_per_mol_of_atoms": 0.78, "density_g_per_cm3": 3.69, "volume_Å3_per_atom": 14.12, "magnetic_order": "ferromagnetic", "kind_of_order_is_decided_in_this_method": false, "net_moment_μB_per_formula_unit": 1.0, "dimensions_of_bonding": 3, "is_polar": false, "nearest_neighbours_Å": {"Ca–F": 2.34, "La–F": 2.41, "Na–F": 2.41}, "neighbours": {"Na": "8 F (2 at 2.41 and 6 at 2.42 Å) [NaF₈ cube]", "Ca": "8 F (4 at 2.34 and 4 at 2.36 Å) [CaF₈ cube]", "La": "8 F (4 at 2.41 and 4 at 2.42 Å) [LaF₈ cube]", "F1": "2 Ca at 2.36 Å and 2 Na at 2.41 Å", "F2": "2 La at 2.41 Å and 2 Na at 2.42 Å", "F3": "1 Ca at 2.34 Å, 1 La at 2.42 Å and 2 Na at 2.42 Å"}, "shortest_distances_of_other_pairs_Å": {"Na–Ca": 3.85, "Na–La": 3.89, "Na–Na": 3.91, "Ca–La": 3.99}, "lowest_mixture_of_other_formulas": [{"formula": "NaCaLaF6", "space_group": "P3", "share_of_atoms": 0.75, "formation_energy_eV_per_atom": -4.074, "structure_is_from": "the Materials Project"}, {"formula": "NaF", "space_group": "Fm-3m", "share_of_atoms": 0.167, "formation_energy_eV_per_atom": -2.951, "structure_is_from": "the Materials Project"}, {"formula": "F2", "space_group": "C2/c", "share_of_atoms": 0.083, "formation_energy_eV_per_atom": -0.048, "structure_is_from": "the Materials Project"}], "energy_above_that_mixture_meV_per_atom": 69}, "notes_on_the_results": {"notes": ["Through its 8 F, Na shares edges with 4 Na, 4 Ca and 4 La. Through its 8 F, Ca shares edges with 8 Na, 2 Ca and 2 La. Through its 8 F, La shares edges with 8 Na, 2 Ca and 2 La.", "The magnetic order is undecided, since the lowest states are too close to rank with confidence.", "Its Fermi level lies about 0.4 eV below a gap of about 6.8 eV, with 1 hole between them for every 12 atoms. The crystal's carriers and moments are those of holes in its anions' p bands. A functional without exact exchange spreads such holes too far, and so can a hybrid on the same symmetric structure. A real crystal would probably trap them, on single anions or in bonds between two, and not be a magnetic metal."]}, "run_times": {"relaxation_and_ground_state": ["The learned potential PET-MAD, first guess at the structure, which DFT may not use (12 atoms): 11 s on 4 vCPUs (AMD EPYC).", "r²SCAN single point, 9 runs (12 atoms): from 8 s (108 k-points, light settings) to 29 s (108 k-points, spin-polarised, light settings) on 4 vCPUs (Intel Xeon), summing to 2.5 min.", "r²SCAN single point, 17 runs (spin-polarised): from 7 s (24 atoms, 63 k-points, light settings) to 39 s (24 atoms, 252 k-points) on 16 vCPUs, summing to 4.5 min.", "r²SCAN relaxation (12 atoms, 210 k-points, spin-polarised, 8 steps): 16 s on 16 vCPUs (AMD EPYC).", "r²SCAN single point with band energies, 2 runs (12 atoms, 504 k-points, spin-polarised): 18 s (bands at 22 k-points) and 27 s (bands at 240 k-points) on 16 vCPUs (Intel Xeon).", "Together these used 1.7 vCPU-hours."]}}